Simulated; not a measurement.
{"formula": "NiPd5", "space_group": "P4/mmm", "property": "Bader charges", "method": {"name": "r²SCAN, with Bader's analysis of the density", "program": "our DFT code", "known_error": "In our tests on over 100 crystals, our DFT code's and VASP's mean charges of an element differed by 0.01 e in the median, and by about 0.3 e at most, in perchlorates, where our DFT code's match a calculation with all the electrons."}, "notes": ["Sites are numbered by element in the order of the structure's list, and are given only where an element's atoms differ by 0.05 e or more.", "A Bader charge is not an oxidation state: in a salt it's usually smaller, and in an alloy it also counts how the atoms share the space.", "Our own script averages the atoms' charges, and gives any maximum of the density on a bond between two like atoms of a non-metal or metalloid to those atoms.", "Electrons between the atoms, as in an electride, count as an atom's unless the density has a maximum there.", "The remaining notes are on the crystal's structure and ground state.", "r²SCAN can give a metal moments that are too large, or that the real one lacks, and can choose the wrong order."], "structure": {"cell": {"a": 2.748, "c": 11.352}, "sites": [["Ni", "1a", 0, 0, 0], ["Pd", "1d", 0.5, 0.5, 0.5], ["Pd", "2g", 0, 0, 0.3253], ["Pd", "2h", 0.5, 0.5, 0.1484]], "relaxed_in": "r²SCAN", "starting_structure": "a calculated one from the Alexandria database"}, "values": {"mean_charges_e": {"Ni": 0.35, "Pd": -0.07}, "charges_of_unlike_sites_e": {"Pd1": 0.0, "Pd2": -0.03, "Pd3": -0.15}, "mean_basin_volumes_Å3": {"Ni": 10.5, "Pd": 15.1}}, "ground_state": {"method": "r²SCAN", "program": "our DFT code", "energy_above_hull_meV_per_atom": 2, "magnetic_order": "ferromagnetic"}, "run_times": {"this_property": ["Our DFT code, r²SCAN single point with Bader charges (6 atoms, 1,296 k-points, spin-polarised): 80 s on 4 vCPUs (AMD EPYC)."]}}